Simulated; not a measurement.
{"material": "amorphous Si₀.₉Dy₀.₁O₁.₉₅ on monolayer WS₂", "family": "amorphous insulators on monolayer channels", "design": {"channel": "WS2", "host": "Si", "guest": "Dy", "share": 0.1, "nitrogen": 0}, "what": "one cell of amorphous Si₀.₉Dy₀.₁O₁.₉₅", "formula": "Dy4O76Si35", "method": "Quenched from the melt with the learned potential PET-MAD, which also gave the vibrations, and relaxed with its cell in r²SCAN (our DFT code). The gap with vibrations is from one snapshot, so its difference from the gap at rest is noisy. A gap is at Γ. It passes over one filled level for every 20 anions, and up to as many empty ones that are spread over fewer than ten atoms. The optical permittivity is from r²SCAN in VASP.", "check_against_measurements": {"summary": "This method failed its check, against 20 barriers for holes by photoemission on MoS₂ and WS₂ of one or more layers. A change of insulator was 1.31 eV off (root mean square), where 0.5 was allowed and predicting no change gives 1.28. The values were 1.0 eV off, and the worst, one each of TiO₂ and ZnO, 2.5 eV. Three changes of channel on silica were 0.95 eV off, against 0.57. Six conduction edges by internal photoemission were from 0.4 eV too low to 1.4 eV too high. These figures are from before hydrogen was tethered to the anions in the melt. The channel's gap, which the barrier for electrons subtracts, is unchecked, as are the density, the permittivity and the bonds.", "properties": {}}, "known_limit": "Where our DFT code holds a lanthanide's 4f shell in the core, it uses pslibrary's PAW files with an added f projector. That projector was set by agreement with VASP, so a repeat in VASP isn't wholly independent.", "caveats": ["The learned potential treated Dy as Y. DFT has Dy with its 4f shell in the core, so the edges leave out any 4f levels.", "By our own rule, a cell is partly crystallised if its cations' strongest Bragg peak is over half a perfect crystal's. Glassy ones have 0.15 to 0.4 of it, and some lie between.", "The hybrid's gaps of these glasses can miss those of real films by about 2 eV either way. Silica's is 9.9 eV against a measured 8.9 (Afanas'ev and Stesmans, 2000)."], "quench_ps": 13.8, "partly_crystallised": false, "density_g_cm3": 2.657, "optical_permittivity_zz": 2.181, "gap_ev": {"r2scan": 5.967, "hse06": 7.047, "dielectric_dependent_pbe0": 9.215, "dielectric_dependent_pbe0_with_vibrations": 9.008}, "cations": {"Dy": {"anions_around": 5.25, "median_bond_angstrom": 2.244}, "Si": {"anions_around": 4.0, "median_bond_angstrom": 1.619}}, "largest_force_left_ev_angstrom": 0.03, "structure_from_learned_potential": {"lattice_angstrom": [[12.066, 0.0, 0.0], [0.0, 12.066, 0.0], [0.0, 0.0, 12.066]], "sites_fractional": [["O", 0.7748, 0.0822, 0.8116], ["Dy", 0.3634, 0.1379, 0.0971], ["O", 0.2411, 0.2569, 0.7193], ["O", 0.1029, 0.3691, 0.4197], ["Si", 0.2132, 0.443, 0.4367], ["O", 0.8126, 0.8237, 0.2526], ["Si", 0.0959, 0.7423, 0.0486], ["O", 0.7228, 0.5751, 0.7762], ["Si", 0.5966, 0.6193, 0.7886], ["O", 0.7495, 0.2945, 0.8756], ["O", 0.5779, 0.7324, 0.7161], ["Si", 0.4714, 0.7709, 0.3203], ["O", 0.2223, 0.115, 0.5587], ["Si", 0.6909, 0.8677, 0.2204], ["O", 0.0088, 0.8391, 0.3388], ["O", 0.6408, 0.0111, 0.0017], ["Si", 0.1351, 0.6698, 0.5401], ["Si", 0.6038, 0.8592, 0.7545], ["O", 0.1623, 0.3321, 0.1923], ["Si", 0.4877, 0.6553, 0.0205], ["O", 0.2958, 0.0532, 0.7553], ["O", 0.3799, 0.5779, 0.0019], ["O", 0.347, 0.9676, 0.0973], ["O", 0.9272, 0.5435, 0.7054], ["O", 0.9933, 0.2004, 0.1034], ["Si", 0.958, 0.9284, 0.4282], ["O", 0.5192, 0.521, 0.7448], ["O", 0.835, 0.39, 0.1669], ["Si", 0.2059, 0.1319, 0.6912], ["O", 0.8994, 0.0268, 0.3652], ["O", 0.8326, 0.7264, 0.6599], ["Si", 0.8779, 0.7303, 0.5354], ["O", 0.5439, 0.2522, 0.4946], ["O", 0.9412, 0.2721, 0.3249], ["O", 0.5485, 0.6077, 0.1287], ["O", 0.2782, 0.3874, 0.5401], ["O", 0.5573, 0.4351, 0.2753], ["Si", 0.8106, 0.5843, 0.3493], ["Si", 0.3425, 0.8359, 0.1039], ["O", 0.0663, 0.5326, 0.8561], ["O", 0.7033, 0.6008, 0.2732], ["Si", 0.309, 0.8659, 0.4888], ["Si", 0.1111, 0.4941, 0.9735], ["O", 0.2915, 0.4358, 0.3277], ["Dy", 0.8577, 0.3063, 0.015], ["Si", 0.1659, 0.0511, 0.4558], ["O", 0.3174, 0.4548, 0.7407], ["O", 0.657, 0.8403, 0.8758], ["O", 0.1035, 0.606, 0.0467], ["O", 0.8873, 0.2416, 0.7202], ["O", 0.4375, 0.3876, 0.9076], ["Si", 0.9614, 0.1556, 0.6486], ["O", 0.0433, 0.381, 0.015], ["O", 0.8272, 0.4537, 0.3777], ["Si", 0.2362, 0.3788, 0.6673], ["Si", 0.0413, 0.252, 0.4142], ["O", 0.8762, 0.6982, 0.8667], ["O", 0.7014, 0.9215, 0.6844], ["O", 0.074, 0.1178, 0.7153], ["O", 0.9037, 0.9032, 0.7888], ["Si", 0.4061, 0.0048, 0.6898], ["Si", 0.0593, 0.5328, 0.7241], ["O", 0.4789, 0.3113, 0.7027], ["Si", 0.1072, 0.2704, 0.0839], ["Si", 0.9168, 0.8237, 0.8961], ["O", 0.0438, 0.805, 0.9393], ["O", 0.1202, 0.1485, 0.3714], ["O", 0.4778, 0.105, 0.6394], ["O", 0.8358, 0.8826, 0.9889], ["O", 0.5465, 0.1542, 0.1486], ["O", 0.6619, 0.8217, 0.0976], ["O", 0.571, 0.6403, 0.9179], ["O", 0.3589, 0.2349, 0.2565], ["Si", 0.5751, 0.5635, 0.2531], ["Si", 0.3568, 0.448, 0.9974], ["O", 0.2146, 0.7747, 0.5186], ["O", 0.2569, 0.9635, 0.4086], ["O", 0.4911, 0.9314, 0.7643], ["O", 0.8702, 0.859, 0.5019], ["O", 0.9936, 0.2156, 0.5333], ["Si", 0.5442, 0.2227, 0.6232], ["O", 0.1334, 0.632, 0.6704], ["Si", 0.9357, 0.7665, 0.2533], ["Dy", 0.8715, 0.1234, 0.2298], ["O", 0.1076, 0.4189, 0.6736], ["Si", 0.7, 0.8906, 0.9888], ["O", 0.7373, 0.2512, 0.3053], ["Si", 0.8398, 0.6334, 0.7547], ["O", 0.8822, 0.0475, 0.6291], ["O", 0.7635, 0.1674, 0.0866], ["O", 0.9178, 0.6378, 0.2869], ["O", 0.4171, 0.8121, 0.4341], ["Si", 0.6561, 0.0915, 0.1078], ["O", 0.2079, 0.2024, 0.0313], ["O", 0.2304, 0.4392, 0.9594], ["Si", 0.7633, 0.2137, 0.7725], ["O", 0.3652, 0.3882, 0.1173], ["O", 0.6687, 0.2163, 0.6768], ["O", 0.4987, 0.641, 0.3336], ["O", 0.2179, 0.7895, 0.0751], ["Si", 0.4425, 0.4165, 0.7737], ["O", 0.4358, 0.779, 0.0232], ["O", 0.0028, 0.7723, 0.1396], ["Dy", 0.5503, 0.2678, 0.3196], ["O", 0.797, 0.6509, 0.4645], ["O", 0.1791, 0.5695, 0.4621], ["Si", 0.8276, 0.3504, 0.2928], ["O", 0.3785, 0.7929, 0.2267], ["O", 0.0627, 0.9764, 0.4985], ["O", 0.7044, 0.0055, 0.2087], ["Si", 0.8142, 0.9839, 0.727], ["O", 0.3535, 0.9208, 0.6009], ["O", 0.0055, 0.6925, 0.5166], ["Si", 0.2926, 0.348, 0.2262], ["O", 0.5881, 0.8389, 0.2999]]}, "structure_after_r2scan": {"lattice_angstrom": [[11.793, 0.019, 0.087], [0.019, 12.034, 0.151], [0.087, 0.151, 12.549]], "sites_fractional": [["O", 0.78, 0.0831, 0.8116], ["Dy", 0.3592, 0.1357, 0.111], ["O", 0.2491, 0.2502, 0.7015], ["O", 0.1062, 0.3702, 0.4231], ["Si", 0.2177, 0.4464, 0.4358], ["O", 0.8122, 0.8204, 0.2484], ["Si", 0.0935, 0.7415, 0.0462], ["O", 0.7252, 0.5718, 0.7791], ["Si", 0.5987, 0.6184, 0.8013], ["O", 0.7583, 0.292, 0.8773], ["O", 0.5792, 0.7326, 0.7317], ["Si", 0.4648, 0.766, 0.3132], ["O", 0.2196, 0.1136, 0.5489], ["Si", 0.6899, 0.8659, 0.2144], ["O", 0.009, 0.8382, 0.3345], ["O", 0.6406, 0.0193, 0.007], ["Si", 0.1393, 0.6695, 0.5392], ["Si", 0.6009, 0.8606, 0.7631], ["O", 0.1584, 0.342, 0.1918], ["Si", 0.4968, 0.6504, 0.0257], ["O", 0.2875, 0.0413, 0.7375], ["O", 0.3908, 0.5704, 0.0029], ["O", 0.3476, 0.9647, 0.0952], ["O", 0.9315, 0.5433, 0.7103], ["O", 0.9884, 0.2082, 0.1109], ["Si", 0.9545, 0.9253, 0.4208], ["O", 0.5132, 0.5249, 0.7646], ["O", 0.83, 0.3915, 0.1733], ["Si", 0.2043, 0.1284, 0.6763], ["O", 0.8934, 0.0241, 0.3604], ["O", 0.831, 0.7235, 0.6552], ["Si", 0.8757, 0.7278, 0.5339], ["O", 0.5489, 0.2591, 0.5032], ["O", 0.9418, 0.2766, 0.3255], ["O", 0.5567, 0.6013, 0.1309], ["O", 0.2846, 0.3958, 0.5386], ["O", 0.5574, 0.4306, 0.278], ["Si", 0.8097, 0.5846, 0.3544], ["Si", 0.3427, 0.8322, 0.1034], ["O", 0.0798, 0.5295, 0.8497], ["O", 0.7009, 0.6025, 0.2812], ["Si", 0.3138, 0.8674, 0.4847], ["Si", 0.111, 0.4951, 0.9687], ["O", 0.2927, 0.4367, 0.3261], ["Dy", 0.8511, 0.3133, 0.0225], ["Si", 0.1642, 0.051, 0.4505], ["O", 0.3135, 0.4483, 0.7425], ["O", 0.6424, 0.8513, 0.8842], ["O", 0.0965, 0.6058, 0.0371], ["O", 0.8878, 0.2462, 0.7125], ["O", 0.4351, 0.378, 0.9095], ["Si", 0.9568, 0.1589, 0.6411], ["O", 0.0393, 0.3846, 0.0151], ["O", 0.824, 0.4525, 0.3794], ["Si", 0.2406, 0.3769, 0.6611], ["Si", 0.0407, 0.2548, 0.4132], ["O", 0.8766, 0.7016, 0.8577], ["O", 0.7025, 0.9206, 0.6947], ["O", 0.0709, 0.119, 0.7041], ["O", 0.9109, 0.9054, 0.7854], ["Si", 0.4068, 0.0034, 0.6802], ["Si", 0.0663, 0.5293, 0.723], ["O", 0.4825, 0.3172, 0.7054], ["Si", 0.1042, 0.2782, 0.0894], ["Si", 0.9173, 0.8254, 0.8907], ["O", 0.0422, 0.8059, 0.9412], ["O", 0.1196, 0.1512, 0.3696], ["O", 0.4786, 0.1106, 0.6429], ["O", 0.8338, 0.8844, 0.9782], ["O", 0.5414, 0.1528, 0.1567], ["O", 0.6633, 0.8248, 0.0955], ["O", 0.5851, 0.6391, 0.9275], ["O", 0.3528, 0.2347, 0.2624], ["Si", 0.5742, 0.5599, 0.254], ["Si", 0.3616, 0.4415, 0.0012], ["O", 0.2172, 0.7786, 0.5227], ["O", 0.26, 0.9656, 0.4062], ["O", 0.4838, 0.9293, 0.76], ["O", 0.8659, 0.8557, 0.4957], ["O", 0.9881, 0.2159, 0.5268], ["Si", 0.5472, 0.2283, 0.6281], ["O", 0.1406, 0.6272, 0.664], ["Si", 0.9381, 0.7646, 0.2526], ["Dy", 0.8676, 0.1311, 0.2346], ["O", 0.1083, 0.4144, 0.6715], ["Si", 0.6963, 0.8969, 0.9888], ["O", 0.734, 0.2513, 0.3108], ["Si", 0.8418, 0.6347, 0.7521], ["O", 0.8776, 0.0494, 0.6277], ["O", 0.7595, 0.174, 0.0942], ["O", 0.9203, 0.6366, 0.2922], ["O", 0.4157, 0.8066, 0.425], ["Si", 0.6531, 0.093, 0.1121], ["O", 0.2069, 0.2069, 0.0427], ["O", 0.2325, 0.4385, 0.967], ["Si", 0.7676, 0.2163, 0.7752], ["O", 0.3688, 0.3845, 0.1199], ["O", 0.6705, 0.2192, 0.6844], ["O", 0.4879, 0.6345, 0.3249], ["O", 0.2187, 0.7853, 0.0702], ["Si", 0.4402, 0.4138, 0.781], ["O", 0.4412, 0.7733, 0.0307], ["O", 0.0045, 0.7685, 0.1408], ["Dy", 0.5459, 0.2659, 0.332], ["O", 0.7961, 0.6472, 0.4662], ["O", 0.1841, 0.5739, 0.459], ["Si", 0.8243, 0.3533, 0.2956], ["O", 0.3696, 0.7908, 0.2249], ["O", 0.0588, 0.974, 0.4892], ["O", 0.7032, 0.0039, 0.2061], ["Si", 0.8165, 0.9865, 0.7289], ["O", 0.3709, 0.9247, 0.5845], ["O", 0.0069, 0.6916, 0.5172], ["Si", 0.2912, 0.3507, 0.2277], ["O", 0.5838, 0.8331, 0.29]]}, "run_times": ["r²SCAN and HSE06 on the channel in our DFT code, 2 runs (3 to 12 atoms): 22 to 28 s each on 16 vCPUs (AMD EPYC, Intel Xeon).", "melt, quench and vibrations of the glass with PET-MAD, 6 runs (115 atoms): 2,038 to 2,723 s each on 4 vCPUs (AMD EPYC).", "r²SCAN relaxation of the glass in our DFT code, 6 runs (115 atoms): 139 to 423 s each on 16 vCPUs (AMD EPYC, Intel Xeon).", "levels of the glass in our DFT code, once with HSE06 and twice with dielectric-dependent PBE0, 6 runs (115 atoms): 228 to 382 s each on 16 vCPUs (AMD EPYC, Intel Xeon).", "melt and quench of the film with PET-MAD, 16 runs (136 atoms): 993 to 2,637 s each on 4 vCPUs (AMD EPYC, Intel Xeon).", "relaxation of the sheet on the film with PET-MAD and D3, 16 runs (172 atoms): 380 to 764 s each on 4 vCPUs (AMD EPYC, Intel Xeon).", "r²SCAN+rVV10 relaxation of the stack in our DFT code, 16 runs (172 atoms): 60 to 128 s each on 16 vCPUs (AMD EPYC, Intel Xeon)."]}